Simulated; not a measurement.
{"formula": "(N2H6)(BF4)2", "space_group": "P-1", "property": "band gap under pressure", "method": {"name": "r²SCAN+rVV10, from cells of slightly less and more volume with the shape and atoms relaxed, at 0 K", "program": "dft", "known_error": "In our tests of r²SCAN on nine mostly stiff crystals without moments, the gap's dE/d ln V was on average 1.0 eV from the measured one and its dE/dP 7 meV per GPa, though a soft crystal's error per GPa can be many times that."}, "notes": ["Its molecules, chains or layers are only weakly bound to one another, so the modulus, and any slope per GPa, is rough.", "The remaining notes are on the crystal's structure and ground state.", "In a crystal of molecules, the gap in r²SCAN+rVV10 was typically 35 to 45% narrower than by G₀W₀ in our tests."], "values": {"gap_slope_with_pressure_meV_per_GPa": 137, "gap_slope_with_log_volume_eV": -4.36, "least_direct_gap_slope_with_log_volume_eV": -5.26, "hydrostatic_bulk_modulus_GPa": 31.8}, "structure": {"cell": {"a": 5.198, "b": 5.115, "c": 6.394, "alpha": 106.16, "beta": 108.02, "gamma": 96.37}, "sites": [["B", "2i", 0.1426, 0.2445, 0.3196], ["N", "2i", 0.4661, 0.6346, 0.0213], ["H", "2i", 0.3317, 0.6422, 0.1119], ["H", "2i", 0.3557, 0.2116, 0.8789], ["H", "2i", 0.3717, 0.6612, 0.8634], ["F", "2i", 0.1275, 0.8991, 0.7234], ["F", "2i", 0.1125, 0.451, 0.2112], ["F", "2i", 0.2808, 0.3672, 0.5578], ["F", "2i", 0.2859, 0.0617, 0.2218]], "relaxed_in": "r²SCAN+rVV10", "starting_structure": "a calculated one from the Materials Project"}, "ground_state": {"method": "r²SCAN+rVV10", "program": "dft", "energy_above_hull_meV_per_atom": 51, "band_gap_eV": 8.8, "magnetic_order": "none"}, "notes_on_the_results": {"notes": ["With 2% less and more volume (steps of 0.02 in ln V), and the shape and atoms relaxed, the pressure changes by +0.67 and −0.61 GPa, which is a bulk modulus of 31.8 GPa. Each 1% of volume changes a by 0.31%, b by 0.59% and c by 0.22%, and the angles too.", "The r²SCAN+rVV10 gap changes by +88 meV when squeezed and by −87 meV when stretched, so dE/d ln V is −4.36 eV and dE/dP is 137.3 meV per GPa.", "The least direct gap changes by +107 meV when squeezed and by −103 meV when stretched, so its dE/d ln V is −5.26 eV and its dE/dP is 165.5 meV per GPa."]}, "run_times": {"this_property": ["r²SCAN+rVV10 relaxation in a fixed cell, 11 runs (18 atoms, 300 k-points): from 7 s (2 steps) to 39 s (3 steps) on 16 vCPUs, summing to 4.0 min.", "r²SCAN+rVV10 single point with band energies, 3 runs (18 atoms, 80 k-points): from 4 s (bands at 92 k-points) to 7 s (bands at 116 k-points) on 16 vCPUs, summing to 16 s.", "Together these used 69 vCPU-minutes."]}}